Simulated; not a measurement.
{"formula": "SiAsS3", "space_group": "C2/m", "property": "electric field gradients and quadrupole couplings", "method": {"name": "r²SCAN+rVV10", "program": "dft", "known_error": "In our tests on 74 crystals, 83 quadrupole couplings of various elements lay typically 10% from the measured ones, and within 25% four times in five, though small ones can be far off."}, "notes": ["The gradients are for atoms at rest. Vzz is the tensor's principal value of largest size. A coupling is the size of eQVzz/h, for the isotope's tabulated quadrupole moment Q (Stone, IAEA, INDC(NDS)-0833, 2021). A site's number counts its element's sites in the structure's order.", "The remaining notes are on the crystal's structure and ground state.", "The gap in r²SCAN+rVV10 is typically 20 to 30% too narrow, by our tests."], "structure": {"cell": {"a": 13.518, "b": 3.459, "c": 9.608, "beta": 96.92}, "sites": [["Si", "4i", 0.0934, 0, 0.3086], ["As", "4i", 0.4088, 0, 0.0438], ["S", "4i", 0.0616, 0, 0.7626], ["S", "4i", 0.1726, 0, 0.1316], ["S", "4i", 0.3669, 0, 0.5594]], "relaxed_in": "r²SCAN+rVV10", "starting_structure": "a calculated one from the Alexandria database"}, "values": {"sites": {"Si": {"Vzz_1e21_V_per_m2": -0.33, "asymmetry": 0.5}, "As": {"Vzz_1e21_V_per_m2": -18.7, "asymmetry": 0.2, "Vzz_axis": "towards a neighbouring As", "isotope": "75As", "quadrupole_coupling_size_MHz": 141, "highest_NQR_line_MHz": 70.7}, "S1": {"Vzz_1e21_V_per_m2": 7.93, "asymmetry": 0.32, "isotope": "33S", "quadrupole_coupling_size_MHz": 13.3, "highest_NQR_line_MHz": 6.76}, "S2": {"Vzz_1e21_V_per_m2": 8.15, "asymmetry": 0.04, "isotope": "33S", "quadrupole_coupling_size_MHz": 13.7, "highest_NQR_line_MHz": 6.84}, "S3": {"Vzz_1e21_V_per_m2": -15.1, "asymmetry": 0.79, "isotope": "33S", "quadrupole_coupling_size_MHz": 25.3, "highest_NQR_line_MHz": 13.9}}}, "ground_state": {"method": "r²SCAN+rVV10", "program": "dft", "energy_above_hull_meV_per_atom": 97, "magnetic_order": "none"}, "notes_on_the_results": {"notes": ["By Löwdin's projections, As's p orbital along the axis of Vzz holds 1.07 electrons, and the two across it 0.82 each on average. These counts move charge from anions to cations, so they compare only between sites with like neighbours, and to about 0.03 electron. In our tests such counts followed large changes of a gradient, but not always those of about 10%."]}, "run_times": {"this_property": ["r²SCAN+rVV10 single point with electric field gradients (10 atoms, 180 k-points): 7 s on 16 vCPUs (AMD EPYC).", "r²SCAN+rVV10 single point (10 atoms, 180 k-points): 8 s on 16 vCPUs (AMD EPYC).", "Together these used 4.0 vCPU-minutes."]}}